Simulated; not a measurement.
{"material": "amorphous SiO₂/largely crystalline HfO₂ with an oxide layer of 50% Rb and 50% Tb", "family": "dipole layers between amorphous silica and largely crystalline hafnia", "design": {"dopant": "Rb", "codopant": "Tb", "share": 50}, "added_cations_1e14_per_cm2": {"Rb": 3.63, "Tb": 3.63}, "method": "Learned potentials made this structure. NEP89 quenched the two films, and PET-MAD relaxed them, and then, with every mass set to 25 u, melted the middle of the stack at 5000 K, held it at 3200 K for 4.5 ps, cooled it to 1400 K in 9 ps and then to 100 K, and relaxed it. r²SCAN in our DFT code at 500 eV (PAW, Γ point, dipole correction) then relaxed it for up to 12 steps, towards 0.12 eV/Å. Atoms tagged 0 stayed where the potentials put them, and those tagged 2 moved as one body. The undoped stacks' and crystalline oxides' values were calculated beforehand in our DFT code, with the same PAW files. A threshold shift is the vacuum step of a blank, which is the same stack with a layer of HfO₂, less this stack's. The learned potential is poor for open 4f shells, so it melted Y in place of Tb, and only the DFT relaxation tells the two apart. There Tb is trivalent, with its 4f electrons held in the core, so their levels are left out of the gap.", "check_against_measurements": "This method missed its check: for six elements, differences between mean shifts were 0.32 V off, where 0.25 was allowed and predicting no change gives 0.44. That supports a large change's direction, and not its size. The other quantities are unchecked. No measured shift was compared for Rb. No measured shift was compared for Tb.", "limits": "There is no silicon channel, gate metal or fixed charge, and the layer was put at the interface by hand. The potentials have no explicit long-range electrostatics. PET-MAD's energies favour large dipoles more than r²SCAN's do, so it probably exaggerates differences between layers. The slab's free faces can set its gap. The melt's height is fixed by an assumed volume for each oxide, which the added thickness mostly repeats.", "note": "This is one small glass. Its step scatters from glass to glass by 0.6 to 1.2 V, depending on the layer, so only the mean of many is a prediction. A state's shares are as our DFT code divides it among the atoms, and another division would give other shares.", "caution": "Some of these results are doubtful; see the notes after them.", "zero_of_the_shifts": "The blank only adds HfO₂ to HfO₂, which should shift nothing, yet its vacuum step lies 0.26 ± 0.05 V from that of the stack with no layer, for an unknown cause. So the zero of these shifts is unsure by about that much, and those from the blank were mostly more negative than the measured ones.", "threshold_shift_of_all_cells_V": {"mean": -1.155, "standard_error": 0.095, "cells": 125, "mean_from_the_stack_with_no_layer": -0.887}, "r2SCAN": {"vacuum_step_hafnia_less_silica_eV": -0.098, "slab_gap_eV": 3.097, "highest_filled_state_shares": {"O": 0.92, "Si": 0.0, "Hf": 0.06, "Rb": 0.01, "Tb": 0.0}, "lowest_empty_state_shares": {"O": 0.59, "Si": 0.16, "Hf": 0.0, "Rb": 0.01, "Tb": 0.25}, "threshold_shift_V": -0.65, "largest_force_left_eV_per_angstrom": 0.116, "dopants": {"Rb": {"effective_coordination_number": 5.18, "oxygen_bond_angstrom": 2.908, "share_of_its_oxygens_on_Si": 0.5, "share_of_its_oxygens_on_Hf": 0.44}, "Tb": {"effective_coordination_number": 4.35, "oxygen_bond_angstrom": 2.205, "share_of_its_oxygens_on_Si": 0.4, "share_of_its_oxygens_on_Hf": 0.53}}, "Si_O_Si_bridges": 44, "oxygens_on_one_Si": 8, "O_O_bonds": 0}, "structure_from_the_learned_potentials": {"cell_angstrom": [10.5, 10.5, 29.0], "elements": "O Si Si O Si Si O O O O O O O O Si Si O Si O O Si O Si O O O O O O O O O Si Si Si Si O Si O O O O O O O O O Si Si Si O O Si O Si Si Si O O Si O Si O O O O O O O O Si O O O O Hf O Hf Hf O O Hf O O Hf O O O O O O O O O Hf O O O O Hf Hf O Hf Hf Hf O O Hf O Hf O O Hf Hf Hf O Hf O Hf Hf O Hf O O O O O O O O O O O O Hf O O Hf O O Hf Hf O O Rb O Rb Rb O Tb O Tb Rb Tb O O O Tb O O", "tags": "0011110101001001111010101000011110000011100111111000010001011110000010012121122121112112222211121212122112222122222112121111111221211112222112121111111111111111", "positions_angstrom": [[3.792, 8.636, 7.576], [7.759, 6.128, 5.843], [9.691, 1.382, 9.517], [5.25, 9.18, 12.241], [10.44, 8.861, 8.852], [2.169, 9.486, 10.966], [2.529, 9.743, 5.647], [3.91, 5.382, 9.711], [0.84, 8.974, 7.45], [9.761, 7.349, 8.918], [9.82, 1.981, 7.979], [0.315, 0.647, 5.959], [1.067, 8.657, 10.049], [5.934, 2.507, 5.553], [5.158, 8.145, 8.317], [6.22, 9.382, 10.854], [0.213, 1.553, 16.349], [3.171, 1.234, 8.995], [2.332, 2.236, 12.233], [5.305, 6.587, 7.935], [0.988, 1.351, 12.246], [7.894, 6.068, 7.454], [5.53, 4.881, 12.351], [7.062, 10.428, 5.507], [6.312, 3.022, 9.493], [6.581, 5.103, 5.395], [7.075, 1.338, 7.705], [5.059, 8.904, 5.27], [7.426, 7.683, 5.434], [2.952, 8.095, 11.432], [3.544, 7.922, 13.935], [6.165, 0.439, 10.214], [7.608, 3.701, 10.189], [0.003, 4.905, 5.982], [1.467, 10.311, 6.732], [2.9, 5.617, 5.776], [6.392, 8.9, 7.575], [5.436, 4.038, 5.86], [4.331, 3.848, 11.855], [5.214, 8.498, 9.851], [8.558, 2.325, 10.27], [0.161, 3.307, 5.829], [8.515, 2.015, 5.656], [6.925, 4.475, 11.446], [1.484, 10.23, 12.247], [0.32, 1.438, 10.723], [2.953, 2.641, 9.761], [0.042, 2.607, 15.072], [6.081, 1.493, 8.979], [7.073, 1.446, 6.086], [10.377, 5.223, 7.581], [4.625, 1.343, 8.284], [3.629, 8.592, 5.94], [8.634, 4.846, 9.567], [6.535, 8.962, 5.936], [9.963, 1.967, 6.359], [4.356, 5.309, 8.2], [1.804, 4.6, 11.173], [9.2, 5.596, 5.261], [2.898, 3.402, 11.237], [3.034, 0.002, 10.081], [4.288, 7.875, 12.536], [9.624, 10.234, 9.162], [1.372, 5.433, 5.308], [4.016, 4.548, 5.189], [2.956, 5.472, 7.402], [5.168, 4.098, 7.476], [2.117, 0.875, 7.805], [1.163, 0.999, 19.408], [3.246, 7.139, 5.368], [9.157, 5.873, 8.434], [7.658, 8.882, 11.112], [4.37, 7.371, 23.811], [5.956, 4.706, 13.839], [0.873, 10.186, 23.766], [5.977, 10.392, 19.65], [1.064, 7.191, 16.297], [0.872, 3.566, 22.276], [4.373, 8.817, 22.289], [9.782, 4.058, 17.901], [6.124, 4.981, 21.794], [2.665, 4.979, 19.633], [2.838, 6.336, 18.086], [8.046, 8.525, 16.413], [4.371, 3.565, 22.278], [9.106, 3.392, 15.236], [2.692, 8.911, 18.162], [6.124, 10.23, 21.804], [0.871, 4.931, 23.751], [7.87, 10.185, 23.766], [7.874, 4.932, 23.751], [2.622, 4.979, 21.795], [7.91, 3.914, 20.145], [10.135, 9.348, 17.97], [2.612, 10.172, 19.713], [7.869, 2.127, 23.807], [6.073, 6.617, 18.045], [7.869, 7.372, 23.81], [2.607, 3.425, 18.201], [6.121, 6.227, 23.381], [7.707, 7.83, 18.24], [4.37, 2.125, 23.809], [0.872, 8.819, 22.291], [0.693, 2.618, 18.26], [9.307, 10.092, 16.192], [2.622, 2.451, 21.994], [9.622, 7.704, 22.0], [7.872, 8.818, 22.29], [9.62, 10.231, 21.81], [6.221, 5.134, 19.654], [6.121, 7.704, 21.998], [2.621, 10.232, 21.807], [9.621, 6.226, 23.381], [9.62, 0.984, 23.39], [2.621, 6.227, 23.381], [0.87, 9.002, 20.183], [9.539, 5.229, 19.62], [0.872, 2.127, 23.806], [9.818, 10.394, 19.656], [6.121, 0.98, 23.388], [4.42, 6.264, 20.058], [0.976, 7.611, 18.22], [9.51, 6.688, 18.002], [4.136, 0.907, 19.399], [0.797, 3.727, 20.093], [7.893, 0.916, 16.009], [7.936, 9.364, 19.871], [9.621, 2.452, 21.996], [4.376, 10.183, 23.763], [6.13, 3.982, 17.995], [4.373, 4.931, 23.752], [7.85, 6.442, 19.868], [0.901, 6.221, 19.719], [4.703, 2.056, 16.444], [4.363, 7.602, 18.625], [9.622, 4.979, 21.794], [6.12, 2.452, 21.995], [7.87, 3.566, 22.277], [2.622, 7.705, 21.999], [4.418, 3.778, 20.135], [4.675, 2.548, 18.234], [2.622, 0.982, 23.389], [5.882, 9.09, 18.174], [0.872, 7.372, 23.81], [3.8, 4.669, 15.522], [10.483, 6.473, 13.92], [5.378, 10.087, 15.57], [7.25, 2.21, 13.554], [10.229, 9.539, 14.616], [2.103, 6.309, 10.127], [9.325, 1.525, 18.699], [7.9, 2.618, 17.363], [7.955, 7.352, 13.311], [1.235, 8.063, 14.34], [0.137, 1.803, 13.557], [1.117, 3.789, 15.328], [6.501, 1.482, 18.712], [10.227, 5.438, 15.748], [4.993, 6.464, 12.096], [4.348, 8.98, 20.222]]}, "structure_after_r2SCAN": {"cell_angstrom": [10.5, 10.5, 29.0], "elements": "O Si Si O Si Si O O O O O O O O Si Si O Si O O Si O Si O O O O O O O O O Si Si Si Si O Si O O O O O O O O O Si Si Si O O Si O Si Si Si O O Si O Si O O O O O O O O Si O O O O Hf O Hf Hf O O Hf O O Hf O O O O O O O O O Hf O O O O Hf Hf O Hf Hf Hf O O Hf O Hf O O Hf Hf Hf O Hf O Hf Hf O Hf O O O O O O O O O O O O Hf O O Hf O O Hf Hf O O Rb O Rb Rb O Tb O Tb Rb Tb O O O Tb O O", "tags": "0011110101001001111010101000011110000011100111111000010001011110000010012121122121112112222211121212122112222122222112121111111221211112222112121111111111111111", "positions_angstrom": [[3.792, 8.636, 7.576], [7.759, 6.128, 5.843], [9.759, 1.329, 9.496], [5.364, 9.075, 12.187], [10.466, 8.825, 8.853], [2.3, 9.327, 10.858], [2.529, 9.743, 5.647], [3.881, 5.331, 9.699], [0.84, 8.974, 7.45], [9.759, 7.332, 8.917], [9.82, 1.981, 7.979], [0.315, 0.647, 5.959], [1.134, 8.553, 9.987], [5.934, 2.507, 5.553], [5.158, 8.145, 8.317], [6.298, 9.359, 10.8], [0.419, 1.043, 16.018], [3.185, 1.183, 8.992], [2.445, 2.068, 12.228], [5.305, 6.587, 7.935], [1.118, 1.152, 12.108], [7.894, 6.068, 7.454], [5.646, 4.797, 12.321], [7.062, 10.428, 5.507], [6.395, 2.999, 9.49], [6.581, 5.103, 5.395], [7.075, 1.338, 7.705], [5.059, 8.904, 5.27], [7.426, 7.683, 5.434], [3.063, 7.922, 11.31], [3.759, 7.643, 13.788], [6.184, 0.426, 10.204], [7.707, 3.626, 10.211], [0.003, 4.905, 5.982], [1.467, 10.311, 6.732], [2.9, 5.617, 5.776], [6.392, 8.9, 7.575], [5.436, 4.038, 5.86], [4.445, 3.74, 11.835], [5.248, 8.492, 9.837], [8.664, 2.27, 10.283], [0.161, 3.307, 5.829], [8.515, 2.015, 5.656], [7.054, 4.358, 11.488], [1.647, 10.073, 12.121], [0.488, 1.339, 10.58], [2.984, 2.571, 9.785], [0.109, 2.159, 14.83], [6.087, 1.487, 8.979], [7.073, 1.446, 6.086], [10.377, 5.223, 7.581], [4.625, 1.343, 8.284], [3.629, 8.592, 5.94], [8.674, 4.812, 9.552], [6.535, 8.962, 5.936], [9.963, 1.967, 6.359], [4.356, 5.309, 8.2], [1.902, 4.481, 11.285], [9.2, 5.596, 5.261], [2.988, 3.284, 11.284], [3.131, -0.125, 9.98], [4.451, 7.712, 12.376], [9.648, 10.194, 9.137], [1.372, 5.433, 5.308], [4.016, 4.548, 5.189], [2.956, 5.472, 7.402], [5.168, 4.098, 7.476], [2.117, 0.875, 7.805], [1.576, 0.212, 19.0], [3.246, 7.139, 5.368], [9.157, 5.873, 8.434], [7.747, 8.849, 10.943], [4.781, 6.552, 23.403], [5.986, 4.689, 13.831], [1.284, 9.367, 23.358], [6.358, 9.625, 19.251], [1.393, 6.493, 15.913], [1.283, 2.747, 21.868], [4.784, 7.998, 21.881], [10.182, 3.349, 17.605], [6.535, 4.162, 21.387], [3.055, 4.212, 19.243], [3.203, 5.582, 17.694], [8.454, 7.818, 16.052], [4.782, 2.746, 21.87], [9.169, 2.894, 15.075], [3.098, 8.153, 17.744], [6.535, 9.412, 21.397], [1.282, 4.112, 23.343], [8.281, 9.366, 23.358], [8.285, 4.113, 23.343], [3.033, 4.16, 21.387], [8.296, 3.125, 19.694], [10.571, 8.644, 17.559], [3.019, 9.387, 19.316], [8.28, 1.308, 23.399], [6.469, 5.85, 17.649], [8.28, 6.553, 23.402], [2.975, 2.681, 17.806], [6.532, 5.408, 22.973], [8.07, 7.09, 17.869], [4.781, 1.306, 23.401], [1.283, 8.0, 21.884], [1.067, 1.884, 17.943], [9.605, 9.494, 15.892], [3.034, 1.632, 21.586], [10.033, 6.886, 21.592], [8.283, 7.999, 21.882], [10.032, 9.412, 21.402], [6.593, 4.359, 19.256], [6.532, 6.885, 21.59], [3.032, 9.413, 21.399], [10.032, 5.407, 22.973], [10.031, 0.165, 22.982], [3.032, 5.408, 22.973], [1.284, 8.192, 19.765], [9.919, 4.504, 19.263], [1.283, 1.308, 23.398], [10.241, 9.614, 19.275], [6.532, 0.161, 22.98], [4.802, 5.487, 19.645], [1.377, 6.864, 17.856], [9.888, 5.981, 17.634], [4.513, 0.121, 18.955], [1.22, 2.949, 19.729], [8.173, 0.276, 15.721], [8.337, 8.596, 19.439], [10.032, 1.633, 21.588], [4.787, 9.364, 23.355], [6.456, 3.235, 17.589], [4.784, 4.112, 23.344], [8.22, 5.688, 19.488], [1.294, 5.451, 19.336], [4.938, 1.37, 15.993], [4.755, 6.825, 18.208], [10.034, 4.16, 21.386], [6.531, 1.633, 21.587], [8.282, 2.748, 21.869], [3.033, 6.886, 21.591], [4.81, 2.987, 19.723], [5.021, 1.785, 17.809], [3.033, 0.163, 22.981], [6.263, 8.33, 17.774], [1.283, 6.553, 23.402], [3.784, 4.017, 15.267], [10.629, 6.046, 13.534], [5.68, 9.393, 15.288], [6.835, 1.974, 13.789], [10.488, 9.049, 14.278], [1.999, 6.129, 10.092], [9.714, 0.761, 18.399], [8.304, 1.973, 17.157], [8.177, 7.198, 13.057], [1.474, 7.551, 14.066], [0.121, 1.442, 13.32], [1.177, 3.354, 14.962], [6.836, 0.724, 18.318], [10.29, 4.997, 15.386], [5.22, 6.362, 11.889], [4.751, 8.19, 19.809]]}, "notes_on_the_results": {"known_limit": "Where our DFT code holds a lanthanide's 4f shell in the core, it uses pslibrary's PAW files with an added f projector. That projector was set by agreement with VASP, so a repeat in VASP isn't wholly independent. "}, "run_times": ["melt and quench of 2 cells with the learned potential PET-MAD, 64 runs (160 atoms): 2,003 to 4,885 s each on 4 vCPUs (AMD EPYC, Intel Xeon).", "r²SCAN relaxation in our DFT code, 125 runs (160 atoms): 117 to 984 s each on 16 vCPUs (AMD EPYC, Intel Xeon).", "HSE06 single point in our DFT code, 4 runs (160 atoms): 508 to 634 s each on 16 vCPUs (AMD EPYC)."]}